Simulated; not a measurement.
{"conductor": "Al3Sc (L12)", "boundary": "Σ3 (111)[1-10] symmetric tilt boundary", "disorientation_deg": 60, "series": ["The resistance of grain boundaries in Al3Sc (L12): symmetric tilt about [1-10]", "The resistance of grain boundaries in Al3Sc (L12): symmetric tilt about [11-2]", "The resistance of grain boundaries in Al3Sc (L12): twist on (111)", "The resistance of grain boundaries in Al3Sc (L12): the misorientation of the (111) twin, on other planes through [1-10]", "The resistance of the Σ3 (111)[1-10] symmetric tilt boundary in cubic conductors"], "method": "Landauer transmission at zero bias between two semi-infinite perfect crystals, from plane-wave PAW DFT in our DFT code, in r²SCAN, PBEsol and LAK (the meta-GGA of Lebeda, Aschebrock and Kümmel), all on one structure. The junction's potential comes from a slab of 76 atoms, with about 15 Å or more of each crystal, k-points that span 38 Å or more, a Gaussian smearing of 0.1 eV and no search for lower electronic states. The program then solved that slab again with Fermi–Dirac occupations at 300 K, on k-points that it chose for an error of 1% in the resistance (61 inequivalent ones in r²SCAN, where the table of runs counts the first run's). Each crystal's potential comes from a bulk run of its own. The plane waves fade out smoothly around 330 eV in r²SCAN, 300 eV in PBEsol and 570 eV in LAK. The conductance per area, G, is averaged over the electrons' energies at 300 K, with the atoms at rest, and is summed over 358 inequivalent k-points in r²SCAN, which the program refined. With G₁ and G₂ the perfect crystals' ballistic conductances, the specific resistance is 1/G − (1/G₁ + 1/G₂)/2, a formula that takes the arriving electrons' directions to be randomised. 1 fΩ m² is 10⁻¹⁵ Ω m².", "structure_found_by": "The clean boundary is flat, ordered and at 0 K. 1,182 trials on interatomic potentials, ranked by the learned potential PET-MAD, proposed its forms, at the crystal's own composition. r²SCAN relaxed the best in a periodic bicrystal, whose boundaries are about 12 Å apart, and this is the lowest that ended soundly, or the simplest that ties with it. It was then set between two perfect crystals at r²SCAN's lattice, which were held at the offset of that bicrystal's grains, and r²SCAN relaxed the 16 Å between them again, in a slab with about 7 Å or more of each.", "tests": "On 15 ordered grain boundaries in 11 conductors, 25 Å of each crystal in the slab changed the resistance by at most 0.5%. Relaxing a region about 10 Å thicker around each of those boundaries changed its resistance by at most 2%. As a second code, SIESTA with TBtrans repeated 200 of our smaller ordered boundaries in PBEsol, on the same structures and by the same formula. Of those, 95 had a guest, and 183 were drawn at random. It gave no result on 2 more. Our DFT code's whole resistance differed from SIESTA's by a median 1.3%, and by at most 20%.", "lab_check": "We found no usable measurement of the resistance of a boundary or fault in such a compound. On elemental metals' clean boundaries this method missed its lab check, as in earlier studies, since real polycrystals resisted up to several times as much.", "results": {"r²SCAN": {"specific_resistance_fOhm_m2": 0.71, "conductance_per_fOhm_m2": 0.393, "perfect_crystal's_ballistic_conductance_per_fOhm_m2": 0.545, "percent_of_channels_reflected": 27.9, "program's_estimate_of_the_k_sum's_error_in_the_conductance_percent": 0.4}, "PBEsol": {"specific_resistance_fOhm_m2": 0.722, "conductance_per_fOhm_m2": 0.3924, "perfect_crystal's_ballistic_conductance_per_fOhm_m2": 0.548, "percent_of_channels_reflected": 28.3, "program's_estimate_of_the_k_sum's_error_in_the_conductance_percent": 0.4}, "LAK": {"specific_resistance_fOhm_m2": 0.706, "conductance_per_fOhm_m2": 0.3935, "perfect_crystal's_ballistic_conductance_per_fOhm_m2": 0.545, "percent_of_channels_reflected": 27.8, "program's_estimate_of_the_k_sum's_error_in_the_conductance_percent": 0.5}}, "range_across_methods_as_percent_of_their_mean": 2.4, "resistivity_that_one_such_boundary_across_a_line_every_10_nm_would_add_uOhm_cm": {"r²SCAN": 7.1, "PBEsol": 7.22, "LAK": 7.06}, "copper_calculated_likewise": {"boundary": "Σ5 (210)[001] symmetric tilt boundary", "specific_resistance_fOhm_m2": {"r²SCAN": 0.142, "PBEsol": 0.14, "LAK": 0.146}, "this_boundary's_over_that": {"r²SCAN": 5.0, "PBEsol": 5.2, "LAK": 4.8}}, "the_boundary": {"about": "In r²SCAN, for the clean boundary in the periodic bicrystal. A bond joins unlike atoms within 3.61 Å. An atom is disturbed if its neighbours lie, as a root mean square, over a tenth of the shortest bond from their places in either grain. So small an energy is sensitive to the k-points. ", "lattice_constants_A": [4.087, 4.087, 4.087], "energy_J_m2": 0.066, "excess_volume_A3_per_A2": -0.05, "repeat's_area_A2": 28.9, "the_boundary's_plane_is": "a mirror", "disturbed_atoms_per_nm2": 13.8, "net_bonds_missing_per_nm2": 0.0, "shortest_distances_A": {"bicrystal": {"Al–Al": 2.74, "Al–Sc": 2.88, "Sc–Sc": 4.07}, "bulk": {"Al–Al": 2.89, "Al–Sc": 2.89, "Sc–Sc": 4.09}}}, "its_electrons": {"method": "r²SCAN", "percent_reflected_at_0.15_eV_below_the_Fermi_level_at_it_and_0.15_eV_above": [27, 28, 29], "least_and_most_Bader_charge_e": {"between_the_crystals": {"Al": [-0.5, -0.38], "Sc": [1.26, 1.27]}, "in_the_lower_crystal": {"Al": -0.42, "Sc": 1.27}}}, "structure": {"repeat_in_the_plane_A": [[5.7793, 0.0, 0.0], [2.8897, 5.0051, 0.0]], "lower_crystal": {"fills_the_heights_below_A": 3.513, "vectors_A": [[-2.8897, 5.0051, 0.0], [-5.7793, 0.0, 0.0], [-2.8897, 1.6684, 2.3594]], "atoms_A": [["Sc", 8.669, 5.005, 2.334], ["Al", 7.224, 4.171, 4.693], ["Al", 10.114, 4.171, 4.693], ["Al", 8.669, 6.673, 4.693]]}, "atoms_between_A": [["Al", 7.224, 4.171, 4.691], ["Al", 4.335, 4.171, 4.691], ["Al", 5.779, 1.669, 4.691], ["Sc", 2.89, 1.668, 4.699], ["Al", 4.335, 0.834, 7.05], ["Al", 1.444, 0.834, 7.05], ["Al", 2.89, 3.337, 7.05], ["Sc", 5.779, 3.337, 7.064], ["Al", 2.89, -0.002, 9.407], ["Al", 1.443, 2.503, 9.407], ["Al", 4.336, 2.503, 9.407], ["Sc", 0.0, 0.0, 9.42], ["Al", 5.779, 1.752, 11.746], ["Al", 4.407, 4.129, 11.746], ["Al", 7.152, 4.129, 11.746], ["Sc", 2.89, 1.668, 11.746], ["Sc", 0.0, 0.0, 14.071], ["Al", 1.443, 2.503, 14.084], ["Al", 2.89, -0.002, 14.084], ["Al", 4.336, 2.503, 14.084], ["Sc", 5.779, 3.337, 16.427], ["Al", 1.444, 0.834, 16.441], ["Al", 2.89, 3.337, 16.441], ["Al", 4.335, 0.834, 16.441], ["Al", 7.224, 4.171, 18.8], ["Al", 4.335, 4.171, 18.8], ["Al", 5.779, 1.669, 18.8], ["Sc", 2.89, 1.668, 18.792]], "upper_crystal": {"fills_the_heights_above_A": 19.978, "vectors_A": [[2.8897, -5.0051, 0.0], [5.7793, 0.0, 0.0], [2.8897, -1.6684, 2.3594]], "atoms_A": [["Sc", 0.0, 0.0, 14.079], ["Al", 1.445, 0.834, 16.439], ["Al", -1.445, 0.834, 16.439], ["Al", 0.0, -1.668, 16.439]]}}, "run_times": ["r²SCAN relaxation between two leads, in our DFT code (52 atoms): 10 s on one H200.", "r²SCAN transmission in our DFT code (76 atoms): 43 s on one H200.", "PBEsol transmission in our DFT code (76 atoms): 36 s on one H200.", "LAK transmission in our DFT code (76 atoms): 57 s on one H200."]}